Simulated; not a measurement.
{"formula": "Y3Ru2Ge2", "space_group": "Pbcm", "property": "Mössbauer parameters", "of": {"nucleus": "99Ru"}, "method": {"name": "r²SCAN", "program": "dft", "known_error": "In our tests its isomer shifts missed 11 measured ones by 0.06 mm/s on average, of a range of 1.9."}, "notes": ["The parameters are for atoms at rest. Velocities are for the γ ray of 89.4 keV. The coupling is eQVzz, for the excited level's tabulated quadrupole moment Q of +231 mb (Stone, IAEA, INDC(NDS)-0833, 2021).", "The isomer shift is against Ru metal, from the density at the nucleus by a straight line that is fitted to the measured shifts of 11 sites. Four of those are complex ions, which we calculated in salts of our own choice. We haven't compared this nucleus's calculated couplings with measured ones."], "values": {"sites": {"Ru": {"isomer_shift_mm_per_s": -0.18, "quadrupole_coupling_mm_per_s": 1.21, "Vzz_1e21_V_per_m2": 15.6, "asymmetry": 0.56, "Vzz_axis": "at 88° to its shortest bond (to Ge)"}}}, "structure": {"cell": {"a": 5.545, "b": 7.695, "c": 13.554}, "sites": [["Y", "4d", 0.1266, 0.2329, 0.25], ["Y", "8e", 0.3495, 0.5971, 0.0994], ["Ru", "8e", 0.1474, 0.5321, 0.5906], ["Ge", "4c", 0.1231, 0.25, 0], ["Ge", "4d", 0.37, 0.8863, 0.25]], "relaxed_in": "r²SCAN", "starting_structure": "a calculated one from the Alexandria database"}, "ground_state": {"method": "r²SCAN", "program": "dft", "energy_above_hull_meV_per_atom": 12, "magnetic_order": "none"}, "notes_on_the_results": {"notes": ["By Löwdin's projections, Ru's d orbitals hold 7.60 electrons, and dxy + dx²−y² − (dxz + dyz)/2 − dz² is −0.21, with z along the axis of Vzz. These counts move charge from anions to cations, so they compare only between sites with like neighbours, and to about 0.03 electron. A positive imbalance makes Vzz more positive, but uneven p orbitals, which aren't counted, often outweigh it."]}, "run_times": {"this_property": ["r²SCAN single point with electric field gradients, 2 runs (28 atoms): 42 s (180 k-points) and 84 s (108 k-points) on 16 vCPUs (Intel Xeon).", "r²SCAN single point (28 atoms, 168 k-points): 36 s on 16 vCPUs (AMD EPYC).", "Together these used 43 vCPU-minutes."]}}